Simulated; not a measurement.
{"formula": "Sc3Bi2Te", "space_group": "C2/m", "property": "plasma frequency and Fermi velocity", "method": {"name": "r²SCAN+rVV10", "program": "The DFT code and BoltzTraP2 26.3.1", "known_error": "In our tests on 28 metals, its plasma frequencies missed the measured ones by 13% in the median and were mostly too high, most of all in the magnets Fe and FeSn, at 1.7 and 2.6 times the measured."}, "notes": ["BoltzTraP2 interpolated the bands from 553 irreducible k-points. The sums over the Fermi surface are at 300 K, without spin–orbit coupling. The plasma frequency is Drude's, unscreened. All electrons are taken to have one mean free path λ, which isn't calculated. Correlations that make electrons heavier are left out."], "structure": {"cell": {"a": 7.278, "b": 12.61, "c": 7.28, "beta": 109.48}, "sites": [["Sc", "4i", 0.2524, 0, 0.7517], ["Sc", "8j", 0.2502, 0.1658, 0.2478], ["Bi", "2a", 0, 0, 0], ["Bi", "2d", 0, 0.5, 0.5], ["Bi", "4g", 0, 0.3329, 0], ["Te", "4h", 0, 0.1666, 0.5]], "relaxed_in": "r²SCAN+rVV10", "starting_structure": "a calculated one from the Alexandria database"}, "values": {"plasma_frequency_eV": 3.42, "rms_fermi_velocity_1e5_m_per_s": 5.54, "resistivity_times_mean_free_path_1e-16_ohm_m2": 23.8, "lowest_plasma_frequency_eV": 3.2, "highest_plasma_frequency_eV": 3.56, "resistivity_times_mean_free_path_along_best_axis_1e-16_ohm_m2": 22.4, "resistivity_times_mean_free_path_along_worst_axis_1e-16_ohm_m2": 26.9}, "ground_state": {"method": "r²SCAN+rVV10", "program": "dft", "energy_above_hull_meV_per_atom": 17, "magnetic_order": "none"}, "notes_on_the_results": {"notes": ["The plasma frequency is 3.56 eV at 26° from a, 3.50 along b and 3.20 at 26° from the normal to the ab plane, with a root mean square of 3.42.", "The resistivity times λ is 22.4 × 10⁻¹⁶ Ω m² at 26° from a, 22.7 along b and 26.9 at 26° from the normal to the ab plane, with a harmonic mean of 23.8."]}, "run_times": {"this_property": ["r²SCAN+rVV10 single point with band energies, 5 runs (12 atoms, 160 k-points): from 25 s (bands at 205 k-points) to 54 s (bands at 320 k-points) on 16 vCPUs, summing to 2.7 min.", "BoltzTraP2, band interpolation and Boltzmann transport, 3 runs (12 atoms, 9 bands): from 4 s (88 irreducible k-points) to 6 s (553 irreducible k-points) on 4 vCPUs (AMD EPYC), summing to 15 s.", "Together these used 44 vCPU-minutes."]}}